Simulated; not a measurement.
{"formula": "SrCu2O3", "space_group": "Cmmm", "property": "infrared spectrum", "method": {"name": "PBEsol+U (U = 7 eV on Cu), from the harmonic vibrations at Γ and the Born charges", "program": "dft", "known_error": "In our tests of r²SCAN on 200 measured infrared and Raman lines of 41 crystals, half of the frequencies were within 1.6% and nine in ten within 7%, soft ones worst, but no intensity was compared with a measurement; none of those tests was in PBEsol+U."}, "notes": ["By symmetry, the optical modes are 2Ag + 2B1g + 2B3g, seen in Raman spectra alone; and 3B1u + 3B2u + 3B3u, seen in infrared spectra alone.", "The magnetic order has less symmetry than the atoms, and the modes are averaged over its domains, so any splitting that it causes is left out.", "The lines are at their harmonic, transverse frequencies. Stability away from Γ wasn't calculated. Only some are described one by one, mostly the strongest. Intensities are areas, averaged over directions and for a mole of the formula as it's written. A relative one has the largest as 100. Brackets give the direction of the field that is absorbed. Only the main shares of the kinetic energy are given. A line with no motion named may still stretch bonds.", "The remaining notes are on the crystal's structure and ground state.", "The measured crystal that matches it was made under high pressure, and may be only metastable at normal pressure.", "r²SCAN can choose the wrong magnetic order, or give one to a crystal that really has none."], "caution": "The crystal's structure or ground state is in some doubt; see the notes after the results.", "values": {"infrared_active_lines": 9, "strongest_line_cm-1": 506, "its_intensity_km_per_mol": 1192, "total_intensity_km_per_mol": 3243, "highest_polar_longitudinal_frequency_cm-1": 655, "lines": [{"frequency_cm-1": 110, "symmetry": "B1u (∥ c)", "relative_intensity": 0, "raman_active": false, "kinetic_energy": "O 61%, Sr 24%, Cu 15%"}, {"frequency_cm-1": 146, "symmetry": "B1u (∥ c)", "relative_intensity": 7, "raman_active": false, "kinetic_energy": "Sr 40%, O 40%, Cu 20%"}, {"frequency_cm-1": 146, "symmetry": "B3u (∥ a)", "relative_intensity": 4, "raman_active": false, "kinetic_energy": "Sr 65%, Cu 29%"}, {"frequency_cm-1": 167, "symmetry": "B2u (∥ b)", "relative_intensity": 9, "raman_active": false, "kinetic_energy": "Sr 67%, Cu 25%"}, {"frequency_cm-1": 246, "symmetry": "B1u (∥ c)", "relative_intensity": 25, "raman_active": false, "kinetic_energy": "O 80%, Cu 17%"}, {"frequency_cm-1": 280, "symmetry": "B3u (∥ a)", "relative_intensity": 23, "raman_active": false, "kinetic_energy": "O 93%"}, {"frequency_cm-1": 506, "symmetry": "B3u (∥ a)", "relative_intensity": 100, "raman_active": false, "kinetic_energy": "O 82%, Cu 18%", "motion": "stretches Cu–O"}, {"frequency_cm-1": 509, "symmetry": "B2u (∥ b)", "relative_intensity": 50, "raman_active": false, "kinetic_energy": "O 82%, Cu 18%", "motion": "stretches Cu–O"}, {"frequency_cm-1": 590, "symmetry": "B2u (∥ b)", "relative_intensity": 54, "raman_active": false, "kinetic_energy": "O 91%", "motion": "stretches Cu–O"}], "all_absorbing_lines_cm-1": [110, 146, 146, 167, 246, 280, 506, 509, 590], "their_relative_intensities": [0, 7, 4, 9, 25, 23, 100, 50, 54]}, "structure": {"cell": {"a": 3.919, "b": 11.526, "c": 3.505}, "sites": [["Sr", "2a", 0, 0, 0], ["Cu", "4j", 0, 0.3347, 0.5], ["O", "2c", 0.5, 0, 0.5], ["O", "4j", 0, 0.1703, 0.5]], "relaxed_in": "r²SCAN", "starting_structure": "a calculated one from the Materials Project"}, "ground_state": {"method": "r²SCAN", "program": "dft", "energy_above_hull_meV_per_atom": 8, "magnetic_order": "antiferromagnetic"}, "notes_on_the_results": {"notes": ["Perturbation theory here doesn't take r²SCAN with spin, so the crystal was relaxed again in PBEsol+U, with a U of 7 eV on Cu. These results are for that crystal, and the structure that is given is the one from which it began. The new cell is 0.7% smaller, and its gap on the k-mesh is 1.28 eV.", "The Born charges, as means over directions and each element's atoms, are 2.61 for Sr, 1.79 for Cu and −2.06 for O.", "The remaining notes are on the crystal's structure and ground state.", "The crystal's relaxation began in space group Pmmn with 12 atoms in the primitive cell, and ended within 0.03 Å of the higher symmetry of space group Cmmm.", "Without a U, the gap in r²SCAN of a compound with moments on an open d shell can be several times too narrow."]}, "run_times": {"this_property": ["PBEsol+U single point, 4 runs (24 atoms, spin-polarised): from 23 s (16 k-points, light settings) to 58 s (30 k-points) on 4 vCPUs (Intel Xeon), summing to 2.7 min.", "PBEsol+U search for the lowest filling of the orbitals, 2 runs (24 atoms, spin-polarised, light settings): 15 s (12 k-points) and 34 s (8 k-points) on 4 vCPUs (Intel Xeon).", "PBEsol+U relaxation, 2 runs (24 atoms, spin-polarised): 27 s (112 k-points, 2 steps) and 75 s (30 k-points, 12 steps) on 16 vCPUs (AMD EPYC).", "PBEsol+U single point with band energies, 5 runs (24 atoms, 112 k-points, spin-polarised): from 15 s (bands at 30 k-points) to 71 s (bands at 102 k-points) on 16 vCPUs (AMD EPYC), summing to 2.6 min.", "PBEsol+U DFPT Γ-point phonons, permittivity and Born charges with their ground state (24 atoms, 72 k-points, 480-point k-mesh for the field's response in a reduced basis, spin-polarised): 34 min on 32 vCPUs (Intel Xeon).", "Together these used 20 vCPU-hours."]}}